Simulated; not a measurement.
{"formula": "MgSeO3·6H2O", "space_group": "R3", "property": "band gap", "method": {"name": "HSE06, without phonons or spin–orbit coupling, but for the values that name the coupling", "program": "dft", "known_error": "In our tests on crystals of molecules or rare-gas atoms, HSE06's gap was 2 to 4.6 eV narrower than our G₀W₀'s and 3.8 narrower than one measured band gap, though 0.3 above one edge of absorption."}, "notes": ["Coordinates of k are in the reciprocal axes of the conventional cell."], "caution": "The crystal's structure or ground state is in some doubt; see the notes after the results.", "values": {"band_gap_eV": 6.66, "gap_type": "indirect", "valence_top_at": "zone-boundary point k = (0, 1, 0.5)", "conduction_bottom_at": "zone-boundary point k = (0.5, 0.5, 0)", "least_direct_gap_eV": 6.74, "least_direct_gap_at": "zone-boundary point k = (0.5, 0.5, 0)", "band_gap_with_spin_orbit_eV": 6.64}, "structure": {"cell": {"a": 8.878, "c": 8.691}, "sites": [["Mg", "3a", 0, 0, -0.0031], ["H", "9b", 0.0204, 0.4148, 0.7899], ["H", "9b", 0.0214, 0.1794, 0.2558], ["H", "9b", 0.0318, 0.5543, 0.5031], ["H", "9b", 0.1284, 0.7619, 0.4991], ["Se", "3a", 0, 0, 0.5311], ["O", "9b", 0.0059, 0.8093, 0.8686], ["O", "9b", 0.0536, 0.1912, 0.4408], ["O", "9b", 0.1472, 0.4776, 0.8111]], "relaxed_in": "r²SCAN+rVV10", "starting_structure": "a calculated one from the Materials Project"}, "ground_state": {"method": "r²SCAN+rVV10", "program": "dft", "energy_above_hull_meV_per_atom": 0, "band_gap_eV": 5.53, "magnetic_order": "none"}, "notes_on_the_results": {"notes": ["The gap with spin–orbit coupling is HSE06's, less the 0.02 eV that the coupling takes from the gap in r²SCAN on this structure.", "The remaining notes are on the crystal's structure and ground state.", "Learned potentials relaxed some other structures of this formula and put them higher, and DFT didn't calculate them, so one may still be lower."]}, "run_times": {"this_property": ["HSE06 single point with band energies (23 atoms, 54 k-points, bands at 6 k-points): 34 s on 16 vCPUs (AMD EPYC).", "r²SCAN single point (23 atoms, 54 k-points): 9 s on 4 vCPUs (AMD EPYC).", "r²SCAN single point (23 atoms, 250 k-points): 9 s on 16 vCPUs (AMD EPYC).", "r²SCAN single point with band energies, 2 runs (23 atoms, 54 k-points): 9 s (bands at 72 k-points) and 12 s (bands at 88 k-points) on 16 vCPUs (AMD EPYC).", "r²SCAN single point with band energies (23 atoms, 54 k-points, bands at 15 k-points): 11 s on 4 vCPUs (AMD EPYC).", "r²SCAN+SOC single point with band energies (23 atoms, 54 k-points, with a search for the band edges over many further k-points): 25 s on 16 vCPUs (AMD EPYC).", "Together these used 25 vCPU-minutes.", "Of these, the runs added for a study of the band edges with spin–orbit coupling (methods run: r²SCAN, r²SCAN+SOC) used 16 vCPU-minutes.", "A calculation may also rest on runs that weren't added for it."]}}